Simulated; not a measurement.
{"formula": "RbAgPaTe3", "space_group": "Cmcm", "property": "magnetic ground state among collinear orders", "method": {"name": "r²SCAN+rVV10", "program": "dft", "known_error": "On compounds of Ce, Yb and the actinides in our tests, it told rightly whether a magnet has a net moment or is an antiferromagnet in 29 of 41, and gave moments to 30 of 43 that have no magnetic order. Its competing phases and elements may have used any of our builds. Put on one zero, their energies agreed within 0.13 meV per atom in nine of ten, but about one magnetic run in fifty ended in another state."}, "notes": ["The moments are spins alone, and a site's is that within a sphere whose radius is about 0.4 of its atom's shortest bond.", "The values with spin–orbit coupling rest on a further run, with no atom moved and the spins started along c. All the others leave it out.", "Few compounds of Pa have been made, so a missing competing phase is likelier than usual.", "A partly filled 5f shell has several states in r²SCAN, and a calculation can end in one that is up to 0.1 eV per atom above the lowest, with another gap and another ranking of the magnetic orders.", "The moments on protactinium are the spins alone, without the orbital moment, which opposes the spin and is usually as large or larger. The real moments on protactinium, and their order, may be quite different, or they may vanish.", "The fillings of the 5f orbitals in these states weren't compared, so some of the difference between them may not be a coupling of the spins.", "With moments on an open 5f shell, the gap in r²SCAN+rVV10 was typically one to two thirds of HSE06's in our tests, both without spin–orbit coupling, which may narrow them.", "With spin–orbit coupling a gap in r²SCAN+rVV10 is usually too narrow, so it needn't be nearer the real one than the gap without."], "caution": "Some of these results are doubtful; see the notes after them.", "values": {"magnetic_order": "antiferromagnetic", "kind_of_order_is_decided_in_this_method": true, "net_moment_μB_per_formula_unit": 0.0, "site_moments_μB": {"Pa": [1.08, -1.08]}, "with_spin_orbit": {"sizes_of_spin_moments_μB": {"Pa": 0.99}}, "without_it_on_the_same_k_points": {"sizes_of_spin_moments_μB": {"Pa": 1.08}}, "list_of_orders": [{"order": "the ground state's order (spins opposed in all of the Pa–Pa pairs at 4.40 Å, all at 5.77 Å and half at 8.31 Å)", "energy_meV_per_magnetic_atom": -96}, {"order": "spins opposed in all of the Pa–Pa pairs at 4.40 Å, half at 5.77 Å and half at 8.31 Å", "energy_meV_per_magnetic_atom": -95}, {"order": "spins opposed in all of the Pa–Pa pairs at 4.40 Å, none at 5.77 Å and half at 8.31 Å", "energy_meV_per_magnetic_atom": -94}, {"order": "parallel spins", "energy_meV_per_magnetic_atom": 0}]}, "structure": {"cell": {"a": 4.496, "b": 15.778, "c": 11.599}, "sites": [["Rb", "4c", 0, 0.2489, 0.25], ["Ag", "4c", 0, 0.5374, 0.25], ["Pa", "4a", 0, 0, 0], ["Te", "4c", 0, 0.93, 0.25], ["Te", "8f", 0, 0.3681, 0.5476]], "relaxed_in": "r²SCAN+rVV10", "starting_structure": "a calculated one from the Open Quantum Materials Database"}, "ground_state": {"method": "r²SCAN+rVV10", "program": "dft", "energy_above_hull_meV_per_atom": 0}, "notes_on_the_results": {"notes": ["By their coarse meshes of k-points, the list's energies can be several meV off.", "Spins are opposed in all of the Pa–Pa pairs at 4.50 Å and in all at 5.80 Å. The spins form alternating (112) layers, 3.5 Å apart.", "This is the lowest state found from ten collinear starts. The list's distances and energies, per Pa, are from rougher runs with fewer k-points, on the structure relaxed from parallel spins. With the two compared states relaxed and with the full k-points, this state lies 116 meV per Pa below parallel spins. The list leaves out further states, from +0.1 up. In the list, the state at 0 is a metal.", "The ground state's band edges weren't searched for again with spin–orbit coupling, so its gap with that may be too wide."]}}